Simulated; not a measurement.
{"formula": "NaTaO3", "space_group": "Pnma", "property": "phonon spectrum", "method": {"name": "harmonic phonons by finite displacements in r²SCAN", "program": "The DFT code for the forces and phonopy 4.13 for the interpolation, with our own scripts for the force constants and sums", "known_error": "In our tests of r²SCAN on insulators without moments, the highest optical frequency at Γ, without any longitudinal shift, was typically 1.3% from the measured one (91 crystals) and the entropy at 298 K 1.2% (62), with nine in ten within about 6 and 4%, but one soft polar mode was 30% too low."}, "notes": ["The force constants are from frozen waves at 8 distinct wavevectors, on a superlattice that is at least 10 Å across.", "The LO–TO splitting is from Born charges and ε∞ found by perturbation theory with r²SCAN.", "The sums over the modes are given whether or not the crystal survives to each temperature, and leave out anharmonicity and thermal expansion.", "An instability between the calculated wavevectors could be missed, as could a weak one to a uniform strain.", "The Debye temperature is that of a Debye spectrum with the same mean frequency, and can lie far from the usual one, which rests on the sound waves.", "The dispersion's lines are in the reciprocal axes of the conventional cell, and run from Γ up to the wave that doubles the primitive cell. A point with * is interpolated, which is least sure for the lowest branches, and can make a real mode imaginary. At ζ = 0 the longitudinal modes have their shift for that direction.", "Wavevectors q are in the reciprocal axes of the conventional cell.", "The values leave out spin–orbit coupling.", "The remaining notes are on the crystal's structure and ground state.", "In a wide-gap oxide of Ti, V, Nb, Ta, Mo or W, the gap in r²SCAN is typically 0 to 15% below the measured edge of absorption, by our tests.", "With spin–orbit coupling a gap in r²SCAN is usually too narrow, so it needn't be nearer the real one than the gap without."], "values": {"has_imaginary_modes": false, "highest_frequency_cm-1": 949, "optical_frequencies_at_gamma_cm-1": [57, 57, 57, 69, 81, 81, 113, 118, 136, 136, 142, 147, 153, 160, 163, 169, 174, 174, 185, 193, 195, 198, 199, 212, 212, 226, 242, 248, 250, 264, 301, 302, 306, 317, 319, 326, 340, 356, 368, 397, 432, 442, 448, 454, 463, 508, 527, 545, 552, 560, 567, 618, 620, 639, 879, 915, 949], "frequencies_at_zone_boundary_cm-1": {"q = (0, 1/2, 0)": [44, 44, 47, 47, 105, 105, 118, 118, 136, 136, 144, 144, 146, 146, 157, 157, 158, 158, 180, 180, 190, 190, 193, 193, 205, 205, 210, 210, 253, 253, 262, 262, 264, 264, 305, 305, 305, 305, 330, 330, 410, 410, 430, 430, 433, 433, 455, 455, 541, 541, 555, 555, 587, 587, 628, 628, 863, 863, 932, 932], "q = (1/2, 0, 1/2)": [52, 52, 56, 56, 62, 62, 109, 109, 111, 111, 130, 130, 159, 159, 160, 160, 174, 174, 184, 184, 187, 187, 204, 204, 217, 217, 235, 235, 245, 245, 301, 301, 307, 307, 315, 315, 358, 358, 362, 362, 381, 381, 384, 384, 444, 444, 458, 458, 506, 506, 538, 538, 540, 540, 636, 636, 876, 876, 917, 917], "q = (1/2, 0, 0)": [53, 53, 106, 106, 116, 116, 125, 125, 139, 139, 152, 152, 158, 158, 169, 169, 170, 170, 190, 190, 206, 206, 212, 212, 220, 220, 234, 234, 264, 264, 266, 266, 282, 282, 314, 314, 315, 315, 347, 347, 396, 396, 420, 420, 426, 426, 448, 448, 540, 540, 586, 586, 606, 606, 608, 608, 880, 880, 916, 916], "q = (0, 0, 1/2)": [53, 53, 101, 101, 113, 113, 125, 125, 138, 138, 147, 147, 159, 159, 166, 166, 173, 173, 179, 179, 205, 205, 212, 212, 213, 213, 213, 213, 255, 255, 289, 289, 295, 295, 295, 295, 314, 314, 354, 354, 395, 395, 398, 398, 450, 450, 454, 454, 541, 541, 577, 577, 597, 597, 610, 610, 880, 880, 916, 916], "q = (1/2, 1/2, 1/2)": [56, 56, 56, 56, 116, 116, 116, 116, 139, 139, 139, 139, 150, 150, 150, 150, 193, 193, 193, 193, 208, 208, 208, 208, 236, 236, 236, 236, 278, 278, 278, 278, 321, 321, 321, 321, 341, 341, 341, 341, 381, 381, 381, 381, 449, 449, 449, 449, 526, 526, 526, 526, 609, 609, 609, 609, 897, 897, 897, 897], "q = (0, 1/2, 1/2)": [100, 100, 107, 107, 113, 113, 125, 125, 132, 132, 141, 141, 150, 150, 181, 181, 182, 182, 191, 191, 203, 203, 208, 208, 215, 215, 227, 227, 247, 247, 251, 251, 293, 293, 294, 294, 362, 362, 362, 362, 389, 389, 391, 391, 447, 447, 448, 448, 585, 585, 589, 589, 592, 592, 596, 596, 899, 899, 899, 899], "q = (1/2, 1/2, 0)": [109, 109, 109, 109, 120, 120, 120, 120, 135, 135, 135, 135, 168, 168, 168, 168, 200, 200, 200, 200, 210, 210, 210, 210, 225, 225, 225, 225, 239, 239, 239, 239, 286, 286, 286, 286, 374, 374, 374, 374, 391, 391, 391, 391, 436, 436, 436, 436, 591, 591, 591, 591, 597, 597, 597, 597, 899, 899, 899, 899]}, "dispersion_cm-1": {"(ζ, 0, 0)": {"ζ = 0": [0, 0, 0, 57, 57, 57, 81, 81, 113, 118, 135, 135, 142, 142, 147, 160, 161, 169, 174, 174, 185, 191, 195, 198, 199, 212, 212, 226, 239, 248, 250, 260, 301, 302, 306, 317, 319, 326, 340, 356, 368, 391, 403, 432, 445, 448, 454, 463, 508, 527, 545, 560, 567, 618, 620, 639, 840, 879, 915, 949], "ζ = 1/4*": [39, 57, 62, 82, 85, 101, 112, 127, 131, 133, 136, 142, 144, 157, 157, 161, 162, 178, 181, 188, 193, 193, 202, 202, 211, 213, 237, 243, 245, 247, 259, 266, 296, 297, 305, 310, 318, 321, 333, 352, 381, 385, 408, 432, 437, 444, 447, 457, 521, 555, 555, 560, 578, 611, 622, 631, 852, 886, 905, 943], "ζ = 1/2": [53, 53, 106, 106, 116, 116, 125, 125, 139, 139, 152, 152, 158, 158, 169, 169, 170, 170, 190, 190, 206, 206, 212, 212, 220, 220, 234, 234, 264, 264, 266, 266, 282, 282, 314, 314, 315, 315, 347, 347, 396, 396, 420, 420, 426, 426, 448, 448, 540, 540, 586, 586, 606, 606, 608, 608, 880, 880, 916, 916]}, "(0, ζ, 0)": {"ζ = 0": [0, 0, 0, 57, 57, 57, 69, 81, 113, 118, 135, 136, 142, 147, 153, 160, 163, 169, 174, 174, 185, 193, 195, 197, 199, 212, 212, 226, 242, 248, 250, 264, 269, 302, 306, 317, 319, 326, 340, 356, 368, 397, 417, 432, 442, 448, 454, 463, 508, 527, 545, 552, 567, 618, 620, 639, 843, 879, 915, 949], "ζ = 1/4*": [30, 31, 53, 55, 67, 90, 96, 105, 117, 126, 139, 141, 144, 148, 149, 156, 166, 169, 172, 177, 185, 193, 194, 194, 196, 204, 213, 238, 239, 244, 249, 260, 277, 290, 302, 304, 308, 327, 330, 345, 385, 410, 421, 427, 439, 449, 450, 460, 532, 534, 549, 552, 564, 613, 621, 636, 850, 875, 920, 944], "ζ = 1/2": [44, 44, 47, 47, 105, 105, 118, 118, 136, 136, 144, 144, 146, 146, 157, 157, 158, 158, 180, 180, 190, 190, 193, 193, 205, 205, 210, 210, 253, 253, 262, 262, 264, 264, 305, 305, 305, 305, 330, 330, 410, 410, 430, 430, 433, 433, 455, 455, 541, 541, 555, 555, 587, 587, 628, 628, 863, 863, 932, 932]}, "(0, 0, ζ)": {"ζ = 0": [0, 0, 0, 57, 57, 57, 69, 81, 113, 118, 127, 135, 142, 147, 153, 160, 163, 169, 174, 174, 177, 193, 195, 198, 199, 211, 212, 226, 242, 244, 250, 264, 269, 301, 306, 317, 319, 326, 340, 356, 365, 397, 432, 433, 442, 448, 454, 463, 508, 527, 545, 552, 560, 618, 620, 639, 840, 879, 915, 949], "ζ = 1/4*": [39, 57, 58, 82, 84, 99, 119, 119, 121, 137, 140, 141, 149, 152, 152, 162, 164, 174, 176, 182, 185, 191, 197, 207, 211, 216, 230, 238, 241, 250, 253, 257, 285, 295, 316, 318, 318, 324, 339, 347, 360, 386, 423, 437, 439, 449, 454, 459, 522, 541, 555, 564, 570, 609, 622, 628, 852, 886, 905, 943], "ζ = 1/2": [53, 53, 101, 101, 113, 113, 125, 125, 138, 138, 147, 147, 159, 159, 166, 166, 173, 173, 179, 179, 205, 205, 212, 212, 213, 213, 213, 213, 255, 255, 289, 289, 295, 295, 295, 295, 314, 314, 354, 354, 395, 395, 398, 398, 450, 450, 454, 454, 541, 541, 577, 577, 597, 597, 610, 610, 880, 880, 916, 916]}}, "density_of_states": {"bin_width_cm-1": 50, "percent_of_modes": [1, 6, 14, 15, 12, 8, 8, 6, 7, 3, 3, 6, 4, 0, 0, 0, 0, 3, 3]}, "mean_frequency_cm-1": 326, "mean_frequency_by_element_cm-1": {"Na": 176, "Ta": 177, "O": 425}, "debye_temperature_of_the_mean_frequency_K": 625, "widest_gap_cm-1": 201, "branch_groups": [{"branches": 48, "range_cm-1": [0, 463], "kinetic_energy_percent": {"O": 50, "Na": 25, "Ta": 25}}, {"branches": 8, "range_cm-1": [506, 639], "kinetic_energy_percent": {"O": 100}}, {"branches": 4, "range_cm-1": [840, 949], "kinetic_energy_percent": {"O": 98}}], "zero_point_energy_meV_per_atom": 60.6, "vibrational_free_energy_meV_per_atom": {"50 K": 60, "100 K": 59, "200 K": 48, "298 K": 29, "600 K": -66, "1000 K": -248}, "vibrational_entropy_J_per_K_mol_atoms": {"50 K": 1.4, "100 K": 5.7, "200 K": 14.7, "298 K": 22.0, "600 K": 37.3, "1000 K": 49.5}, "isochoric_heat_capacity_J_per_K_mol_atoms": {"50 K": 3.4, "100 K": 9.4, "200 K": 16.5, "298 K": 19.9, "600 K": 23.3, "1000 K": 24.3}, "isochoric_specific_heat_at_298_K_J_per_g_K": 0.394, "mean_on_site_force_constant_N_per_m": {"Na": 46, "Ta": 475, "O": 216}, "rms_displacement_along_one_axis_at_298_K_Å": {"Na": 0.117, "Ta": 0.061, "O": 0.085}, "rms_displacement_along_one_axis_at_0_K_Å": {"Na": 0.067, "Ta": 0.028, "O": 0.058}, "rms_displacement_by_axis_at_298_K_Å": {"Na": {"a": 0.124, "b": 0.118, "c": 0.108}, "Ta": {"a": 0.059, "b": 0.063, "c": 0.06}, "O": {"a": 0.086, "b": 0.085, "c": 0.083}}}, "structure": {"cell": {"a": 5.522, "b": 7.77, "c": 5.455}, "sites": [["Na", "4c", 0.0258, 0.25, 0.5047], ["Ta", "4a", 0, 0, 0], ["O", "4c", -0.0139, 0.25, 0.0693], ["O", "8d", 0.2129, 0.5355, 0.2881]], "relaxed_in": "r²SCAN", "starting_structure": "a measured one from the Crystallography Open Database"}, "ground_state": {"method": "r²SCAN", "program": "dft", "energy_above_hull_meV_per_atom": 0, "magnetic_order": "none"}, "notes_on_the_results": {"notes": ["The optical frequencies at Γ are without the shift of the longitudinal modes, which takes none above the highest.", "The zone's boundary is listed only where a wave doubles the cell. The softest mode there has 91% of its kinetic energy on Ta, and moves the atoms mostly along a. Ta moves furthest."]}, "run_times": {"this_property": ["r²SCAN single point, 21 runs (20 atoms, 64 k-points): 12 to 35 s each on 4 vCPUs (AMD EPYC), summing to 7.3 min.", "r²SCAN single point, 60 runs (40 atoms, 32 k-points): 11 to 30 s each on 16 vCPUs, summing to 20 min.", "r²SCAN DFPT permittivity and Born charges with their ground state (20 atoms, 36 k-points, further k-points of its own for the field's response): 27 s on 16 vCPUs (AMD EPYC).", "phonopy, phonon spectrum and thermal properties from given force constants (20 atoms): 8 s on 4 vCPUs (Intel Xeon).", "phonopy, phonon density of states from given force constants (20 atoms): 2 s on 4 vCPUs (Intel Xeon).", "phonopy, phonon dispersion from given force constants (20 atoms): 2 s on 4 vCPUs (Intel Xeon).", "Together these used 5.9 vCPU-hours."]}}